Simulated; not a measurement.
{"film": "amorphous In–Ga–Zn oxide (In:Ga:Zn = 2:1:2)", "defect": "one added H", "series": "Added H atoms in amorphous In–Ga–Zn oxide (In:Ga:Zn = 2:1:2), from site to site", "method": "Plane-wave PAW DFT in our DFT code, at the one k-point (¼, ¼, ¼) and at the film's own fixed lattice. r²SCAN found the structures, with the middle of a smooth cutoff at 330 eV in the searches and then at 540 eV. HSE06, DD-PBE0 and HISS are single points at those structures, at 510 eV. DD-PBE0 has 1/ε∞ = 0.265 of exact exchange, by the film's calculated ε∞, and HISS is a double range-separated hybrid. An even number of electrons was relaxed without spin, and then tested for a lower magnetic state in r²SCAN, but in the hybrids only at saddles with a narrow gap. \"HSE06, relaxed\" is no single point, but has each structure converged again in HSE06. At each charge DFT relaxed starting structures about the site, and for a full shell that stayed there a learned potential proposed more. The lowest form at the site was taken, which needn't be the lowest in the cell. Where hops were searched, it then settled, step by step, into any lower minimum that it reaches with its electrons kept, either over less than 0.2 eV or, if that minimum is no hop away, by a way no higher than its lowest hop. Values are for the settled form unless they say otherwise. H was searched throughout one sphere, of radius 3.5 Å about an O, so its forms lie at different places. At +1 it's a hydroxyl. At −1 it was searched as H⁻ on metal, and separately as a hydroxyl beside two electrons that metals trap within 4.2 Å of the H, and a level takes the lower of those in each method unless it says otherwise. That second search mostly began by drawing two metals together as the O between them made way. It had no learned potential, hops or settling, so how fast its form arises is unknown, and charge 0 wasn't started from it. A formation energy has the Fermi level at the conduction edge, counts O from ½O₂ and H from ½H₂ at rest, and has Kumagai and Oba's correction for a charge's images. A level (q/q′) is the Fermi level at which those charges tie. Levels are counted from the same method's conduction edge in the perfect cell, with its atoms at rest, so a negative one is in the gap and a positive one in the band. That edge is at Γ, from a 2×2×2 mesh. Electrons that spread over more than a quarter of the atoms are the band's, and give no value. Atoms' shares and charges, lengths and harmonic wavenumbers are r²SCAN's. A free energy adds the ideal gas and three modes for each atom that comes or goes, and no other change in the film's vibrations or edges. To see whether the glass itself had relaxed, each full shell's form was undone, with any missing O put back in the best of up to 25 holes. A form one hop away wasn't, and may include such a gain. It's the end of one of the lowest few hops, and others may end lower. In, Ga and Zn count as bonded to O within 2.65, 2.35 and 2.5 Å, and to H within 2.45, 2.2 and 2.25. A bond to O is broken or made if it passes that by 0.15 Å on both sides. Coordinates are in Å from the O, the vacant site, the H or the middle of two H.", "film's_making": "The film is modelled by 7 cubic, periodic and stoichiometric cells of 161 atoms, with no surface and no hydrogen of their own. A learned potential cooled each from a melt, at 10 K/ps from 1,900 to 700 K, at no pressure. 1 more of this film's cells was dropped for beginning to crystallise. r²SCAN relaxed the cells to zero pressure, though a cube keeps a shear stress of about 1 GPa, and aged them: it put a vacancy (neutral, and +2) or a proton at each O, or a hydride beside each metal atom, relaxed, undid that and relaxed again, and kept any form that was over 0.04 eV lower with no O–O or metal–metal bond. A wider search can still find lower ones. A sputtered or ALD film isn't made so, and its structure may differ.", "known_errors": "At 34 sites r²SCAN's search was repeated with twice the effort and another seed. Of their 60 forms, 49 kept their energy within 0.05 eV. Seven came out lower, by up to 0.4 eV (about 30% of r²SCAN's gap), and four higher, by up to 0.75. Forms in five compositions were relaxed again in cells eight times as large, in r²SCAN at the lower cutoff and with no new search. Some bare vacancies then gave their electrons to the band, and fell by 0.4 to 1.5 eV (30% of r²SCAN's gap or more), so the small cell can hold forms that a film wouldn't. They were all three neutral ones whose filled level lay within 0.3 eV of the conduction edge, three of 13 from there to 0.7, and seven of nine at +1 within 0.6, but none of 13 deeper forms. With electrons kept at the defect, 39 levels moved by 0.05 eV (root mean square; 4% of that gap), and 81 formation energies by 0.06, but 20 others, in which more than five atoms move over 0.5 Å, by 0.18 (15%). At the same structures, 16 r²SCAN levels differed in VASP by 0.04 eV, and 40 formation energies by 0.07 (root mean squares; 3 and 5% of the gap). From each method's conduction edge, 29 levels lay on average 0.57 eV higher in r²SCAN than in the RPA with G₀W₀'s edge, and 0.40 higher in HSE06 (19 and 14% of G₀W₀'s gap). DD-PBE0's and HISS's differed from the RPA's by 2 and 5% of it (root mean squares), though their gaps are 17% wider. Those tests were made before the hydroxyl was searched at −1. With about twice the starts its energy stayed within 0.05 eV at 17 of 24 sites, fell at six, by up to 0.3 eV (about 25% of r²SCAN's gap), and rose at one, by 0.4. A site then also starts from the whole cell's other minima, which lowered about one in eight, by a median of 0.3 eV and up to 1.2. Others may be missed by as much. In cells eight times as large, 20 forms with two electrons trapped beside one H were relaxed again too. Five of the nine whose filled level lay over r²SCAN's conduction edge or within 0.3 eV of it gave them to the band, but none of 11 deeper ones. With their electrons kept, their levels moved by 0.05 eV (root mean square; 3% of r²SCAN's gap). With the hydroxyl, 13 r²SCAN levels differed in VASP by 0.02 eV (2% of the gap), and 11 lay on average 0.57 eV over the RPA's, HSE06's 0.36 over, DD-PBE0's 0.04 under and HISS's 0.06 over (19, 12, 1 and 2% of G₀W₀'s gap). The correction for images puts its whole charge at the H, which by a model of two point charges lowers its level by about 0.02 eV.", "lab_check": "We found no measured thermodynamic level or formation energy of this defect in an amorphous film, so those and their trends with composition are unchecked. r²SCAN and HSE06 make H a shallow donor in crystalline ZnO, In₂O₃ and β-Ga₂O₃, as H or muonium is observed to be, while DD-PBE0 and HISS put its (+1/−1) level 0.3 eV under β-Ga₂O₃'s conduction edge. In dense amorphous InGaZnO₄ each method makes the lowest H⁺ stabler than the lowest H⁻ up to the conduction edge, in all eight cells, and in HSE06 no neutral atom was stable at any of 58 sites, as measured carriers and muons imply. A hydroxyl beside two trapped electrons, which was searched after that check, is stabler than the cell's lowest H⁺ at the edge in one of them in DD-PBE0 and HISS, and in none in r²SCAN or HSE06. With no bar set, H⁻'s filled level there (at the 50 or so sites where it stood out from the valence band) was on average 27% shallower in HSE06 than a measured state that grows with H but may be OH's, and 3 to 6% deeper in HISS and DD-PBE0. Five of hydrogen's harmonic wavenumbers in crystalline ZnO and In₂O₃ were 5.3% from measured ones in r²SCAN (root mean square, with the stretches' anharmonicity taken out), which just misses our bar of 5%. HSE06's gap of amorphous InGaZnO₄ is 21% under measured ones, and DD-PBE0's and HISS's are 8 to 9% over.", "cell": {"atoms": "In28 Ga14 Zn28 O91", "side_Å": 12.76, "film's_density_g/cm³": 6.03}, "site": "cell 5, site 126, an O that was chosen at random, apart from its cell's others", "cell's_gap_eV": {"r²SCAN": 1.16, "HSE06": 2.26, "DD-PBE0": 3.1, "HISS": 3.17, "HSE06, relaxed": 2.3}, "calculated_static_permittivity_in_the_correction": 13.2, "charges": [{"charge": "+1", "starting_structures": "53, of which 13 went to another place or bonding", "hydrogen_is": "a hydroxyl", "hydrogen": [{"nearest_O_Å": 1.004, "next_O_Å": 1.64, "between_those_O_Å": 2.62, "nearest_O's_metals": "Ga at 1.96 Å (5 O), In at 2.26 Å (6 O), In at 2.26 Å (6 O)", "Bader_charge_e": 0.63}], "from_the_chosen_site_Å": 1.09, "film's_change": {"furthest_move": "Zn by 0.93 Å", "move_over_0.5_Å": "3 Zn, 1 In and 3 O", "bonds_broken": "3 In–O and 2 Zn–O", "bonds_made": "2 In–O, 2 Ga–O and 3 Zn–O"}, "atoms_within_3.5_Å_xyz": "H 0.00 0.00 0.00; O 0.95 -0.29 -0.17; O -1.63 0.17 -0.08; O 0.11 1.52 1.92; Ga 1.23 -2.10 0.54; Ga -1.85 -1.46 0.81; O -0.29 -1.79 1.72; Zn -1.55 1.87 0.92; In 2.16 1.01 1.22; In 1.13 -0.76 -2.37; Zn -1.84 0.68 -1.94; O -0.42 0.44 -3.17; O 1.94 2.68 0.03; O 2.32 -2.18 -1.26", "H's_wavenumbers_cm⁻¹": [2962, 1163, 1058], "formation_energy_eV": {"r²SCAN": -1.0, "HSE06": -0.96, "DD-PBE0": -0.62, "HISS": -0.7, "HSE06, relaxed": -0.93}, "of_which_the_images'_correction_in_r²SCAN_eV": 0.06}, {"charge": "0", "searched_without": "any start from the hydroxyl beside trapped electrons, which with one electron may be a form too, and the lowest", "starting_structures": "2, of which 1 trapped their charge elsewhere in the film and 1 gave electrons to the conduction band", "no_form": "r²SCAN found none here, and the hybrids weren't tried."}, {"charge": "−1", "searched_as": "H⁻ on metal", "starting_structures": "45, of which 2 went to another place or bonding and 10 gave electrons to the conduction band", "hydrogen_is": "H on metal", "hydrogen": [{"nearest_O_Å": 2.402, "its_metals": "Ga at 1.75 Å (4 O), In at 1.77 Å (4 O)", "Bader_charge_e": -0.42}], "from_the_chosen_site_Å": 0.72, "film's_change": {"furthest_move": "O by 1.73 Å", "move_over_0.5_Å": "2 O and 1 Zn", "bonds_broken": "1 In–O, 1 Ga–O and 1 Zn–O", "bonds_made": "1 In–O, 1 Ga–O and 2 Zn–O"}, "atoms_within_3.5_Å_xyz": "H 0.00 0.00 0.00; Ga -0.28 -1.72 0.08; In 0.94 1.26 0.81; O -1.96 -0.43 -1.32; O 0.73 -1.79 -1.61; O -1.80 -1.43 1.22; O 1.15 -2.05 1.32; O 0.27 0.26 2.81; O 2.84 0.37 0.18; O 0.37 2.86 -0.35; O -1.72 1.75 1.69; Zn 2.56 -1.03 -1.22; In -0.65 -0.59 -2.90; Zn -1.75 -0.03 2.56; O 0.74 1.17 -2.80; Ga -3.19 -1.05 0.07", "H's_wavenumbers_cm⁻¹": [1813, 887, 664], "highest_filled_Kohn–Sham_level_with_over_8%_on_H,_where_near_or_over_the_valence_edge_eV": {"HSE06": -2.2, "DD-PBE0": -3.03, "HISS": -3.07, "HSE06, relaxed": -2.22}, "formation_energy_eV": {"r²SCAN": 0.97, "HSE06": 0.82, "DD-PBE0": 0.45, "HISS": 0.49, "HSE06, relaxed": 0.79}, "of_which_the_images'_correction_in_r²SCAN_eV": 0.1, "to_add_for_a_free_energy_eV": {"for its H, against 0.05 bar of H₂": {"100 °C": 0.32}}}, {"charge": "−1", "searched_as": "a hydroxyl beside two trapped electrons", "starting_structures": "101, of which 53 gave electrons to the conduction band, 6 went to another place or bonding and 5 trapped their charge elsewhere in the film", "hydrogen_is": "a hydroxyl", "hydrogen": [{"nearest_O_Å": 0.98, "next_O_Å": 2.5, "between_those_O_Å": 2.84, "nearest_O's_metals": "Zn at 2.00 Å (4 O), Zn at 2.05 Å (4 O), Zn at 2.06 Å (4 O)", "Bader_charge_e": 0.53}], "trapped_electrons": {"of_the_highest_filled_level": "In with 3 O has 25% (and gains 0.90 e), Ga with 4 O has 6% (and gains 0.17 e)", "closest_of_those_metals": "In–Ga at 2.70 Å, against 3.22 in the perfect film"}, "from_the_chosen_site_Å": 2.78, "film's_change": {"furthest_move": "O by 1.54 Å", "move_over_0.5_Å": "3 O, 1 In and 1 Zn", "bonds_broken": "3 In–O, 1 Ga–O and 1 Zn–O", "bonds_made": "1 In–O, 1 Ga–O and 2 Zn–O"}, "atoms_within_3.5_Å_xyz": "H 0.00 0.00 0.00; O 0.91 -0.32 -0.17; Zn 1.53 -0.33 1.74; Zn 0.49 -1.70 -1.62; In -2.42 0.36 -0.12; Zn 1.92 1.32 -0.88; O 0.40 1.31 2.09; O -0.93 -2.67 1.04; O 0.74 2.47 -1.89; Ga -2.31 -2.33 -0.19; O -1.38 -2.30 -1.92; O -2.23 2.24 -0.97; O -1.93 -0.37 2.65; O 1.37 -0.74 -3.00; Ga -1.04 2.27 -2.37; O -1.31 0.62 -3.17; Ga -1.00 -1.95 2.72", "H's_wavenumbers_cm⁻¹": [3398, 880, 781], "trapped_electrons'_Kohn–Sham_level_eV": {"r²SCAN": 0.02, "HSE06": -0.45, "DD-PBE0": -1.19, "HISS": -0.86, "HSE06, relaxed": -0.56}, "formation_energy_eV": {"r²SCAN": 0.77, "HSE06": 0.53, "DD-PBE0": 0.19, "HISS": 0.32, "HSE06, relaxed": 0.5}, "of_which_the_images'_correction_in_r²SCAN_eV": 0.1, "to_add_for_a_free_energy_eV": {"for its H, against 0.05 bar of H₂": {"100 °C": 0.43}}, "relaxed_at_+1,_in_r²SCAN_at_the_lower_cutoff": {"over_the_form_given_at_+1_eV": 1.02, "film's_furthest_atom_from_its_first_place_Å": 1.74}}], "level_(+1/−1)_from_the_conduction_edge_eV": {"r²SCAN": 0.88, "HSE06": 0.75, "DD-PBE0": 0.4, "HISS": 0.51, "HSE06, relaxed": 0.72}, "that_level_with_each_form_at_−1_eV": {"searched as H⁻ on metal": {"r²SCAN": 0.98, "HSE06": 0.89, "DD-PBE0": 0.53, "HISS": 0.59, "HSE06, relaxed": 0.86}, "searched as a hydroxyl beside two trapped electrons": {"r²SCAN": 0.88, "HSE06": 0.75, "DD-PBE0": 0.4, "HISS": 0.51, "HSE06, relaxed": 0.72}}, "stable_charge_at_the_conduction_edge,_before_any_hop": {"r²SCAN": "+1", "HSE06": "+1", "DD-PBE0": "+1", "HISS": "+1", "HSE06, relaxed": "+1"}, "those_methods_agree_on_it": true, "repeats": [{"method": "r²SCAN in VASP 6.6.1, with its usual PAW potentials (In_d, Ga_d, Zn, O and H), at 600 eV and at the same k-point and structures. Where a filled level lies within 0.5 eV of the conduction edge, the lower of a singlet and a triplet is taken. A charged cell's PBEsol start warns of BRMIX, as it begins from neutral atoms. The gases, the alignment, the gap and the edge are VASP's own, the last two from a run at Γ alone.", "cell's_gap_eV": 1.15, "formation_energy_by_charge,_with_the_first_form_at_−1_eV": {"+1": -0.98, "−1": 0.91}, "level_(+1/−1)_with_the_first_form_at_−1,_from_the_conduction_edge_eV": 0.95}], "notes": ["At charge +1, the film doesn't go back once the defect is undone, but in r²SCAN stays 0.11 eV over where it began.", "In the first form at −1, the film doesn't go back once the defect is undone, but in r²SCAN stays 0.56 eV over where it began.", "In the second form at −1, in r²SCAN, the highest filled level lies over the conduction edge or within 0.3 eV of it, so in a larger cell the band may take its electrons."], "note_on_the_runs": "A run of rough relaxations has up to four, with the time of all and the steps of the longest.", "run_times": ["rough r²SCAN relaxations of a search, in our DFT code, 32 runs (161 to 162 atoms): 53 to 556 s each on 8 vCPUs (AMD EPYC).", "relaxations with a learned potential, and not DFT, 2 runs (162 atoms): 5 to 7 s each on one shared H100.", "r²SCAN relaxation and single point, in our DFT code, 6 runs (161 to 162 atoms): 211 to 571 s each on 8 vCPUs (AMD EPYC, Intel Xeon).", "single points in HSE06, DD-PBE0, HISS, with the search for lower states, in our DFT code, 3 runs (161 to 162 atoms): 41 to 45 s each on one H200.", "HSE06 relaxation and single point, in our DFT code, 3 runs (161 to 162 atoms): 19 to 23 s each on one H200.", "r²SCAN force constants by finite differences, in our DFT code, 3 runs (162 atoms): 243 to 528 s each on 8 vCPUs (AMD EPYC).", "the molecule H₂ in each method, in our DFT code (2 atoms): 104 s on one H200.", "rough r²SCAN relaxations of a search, in our DFT code, 28 runs (161 to 162 atoms): 151 to 1,854 s each on 4 vCPUs (AMD EPYC, Intel Xeon).", "single points in HSE06, DD-PBE0, HISS, with the search for lower states, in our DFT code (162 atoms): 48 s on one H100.", "HSE06 relaxation and single point, in our DFT code (162 atoms): 23 s on one H100.", "single points in r²SCAN, HSE06, DD-PBE0, HISS, with the search for lower states, in our DFT code (161 atoms): 113 s on one H200.", "single points in HSE06, with the search for lower states, in our DFT code (161 atoms): 37 s on one H200."]}